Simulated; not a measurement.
{"formula": "C6H8N2O2S2", "space_group": "P2_1/c", "property": "orbital make-up of the electronic states", "method": {"name": "r²SCAN+rVV10, with Löwdin's projections of the states", "program": "our DFT code", "known_error": "In our tests on 61 crystals, our DFT code and VASP agreed within 0.05 eV on a centre and 1 point on a share nine times in ten, but another choice of orbitals often changes a share by 10 to 60% of itself, and typically moves a centre by 0.1 eV, or by 0.3 for an early metal's d and 0.7 for a metal's p."}, "notes": ["Our DFT code projects the states on free atoms' orbitals, made orthogonal by Löwdin's method, and our own script averages over energy, so counts and shares are approximate.", "A shell's centre is the mean energy of the middle 80% of its filled states, over all its element's atoms, and its marks are the means around their 10% and 90% points. Its count includes its share of the bonds, so a formally empty shell has one too.", "Energies are from the valence-band top, and states are counted down to −12 eV. A shell may have gaps between its marks, so its centre is a mean and needn't be a level. Weight in a distant band can pull a mark far out, and the centre too.", "The shares of the highest filled and the lowest empty state are means over any states that are degenerate with them. Those within 0.3 eV can differ, since a flatter band nearby can outweigh that state.", "The rest of the states lies in shells that aren't named, such as most elements' outer s, or in no orbital, as between the atoms.", "The remaining notes are on the crystal's structure and ground state.", "In a crystal of molecules, the gap in r²SCAN+rVV10 was typically 35 to 45% narrower than by G₀W₀ in our tests."], "caution": "Some of these results are doubtful; see the notes after them.", "structure": {"cell": {"a": 7.966, "b": 8.399, "c": 11.935, "beta": 97.84}, "sites": [["C", "4e", 0.0759, 0.176, 0.4757], ["C", "4e", 0.1546, 0.1627, 0.9748], ["C", "4e", 0.2086, 0.0783, 0.0697], ["C", "4e", 0.3145, 0.6376, 0.4877], ["C", "4e", 0.3396, 0.6788, 0.2916], ["C", "4e", 0.3617, 0.6533, 0.8383], ["H", "4e", 0.0462, 0.6706, 0.0782], ["H", "4e", 0.0571, 0.147, 0.5622], ["H", "4e", 0.1576, 0.0846, 0.4464], ["H", "4e", 0.1873, 0.1315, 0.1495], ["H", "4e", 0.2532, 0.6776, 0.2126], ["H", "4e", 0.2452, 0.5847, 0.8205], ["H", "4e", 0.4614, 0.627, 0.2788], ["H", "4e", 0.4649, 0.5937, 0.8046], ["O", "4e", 0.0337, 0.0741, 0.7674], ["O", "4e", 0.3178, 0.1861, 0.7981], ["N", "4e", 0.2675, 0.5865, 0.3787], ["N", "4e", 0.2877, 0.5665, 0.5796], ["S", "4e", 0.1889, 0.095, 0.8438], ["S", "4e", 0.4176, 0.6787, 0.9902]], "relaxed_in": "r²SCAN+rVV10", "starting_structure": "a measured one from the Crystallography Open Database"}, "values": {"filled_shells": {"C 2p": {"electrons_per_atom": 2.7, "centre_eV": -5.44, "lower_mark_eV": -9.0, "upper_mark_eV": -2.2}, "H 1s": {"electrons_per_atom": 0.6, "centre_eV": -5.53, "lower_mark_eV": -9.5, "upper_mark_eV": -2.6}, "O 2p": {"electrons_per_atom": 4.8, "centre_eV": -4.01, "lower_mark_eV": -7.4, "upper_mark_eV": -2.1}, "N 2p": {"electrons_per_atom": 3.4, "centre_eV": -4.49, "lower_mark_eV": -10.0, "upper_mark_eV": -1.0}, "S 3p": {"electrons_per_atom": 2.7, "centre_eV": -4.36, "lower_mark_eV": -9.5, "upper_mark_eV": -0.7}}, "shares_within_0.3_eV_of_the_valence_band_top_percent": {"C 2p": 39, "S 3p": 29, "N 2p": 19, "O 2p": 7, "H 1s": 5, "the rest": 1}, "shares_within_0.3_eV_of_the_conduction_band_bottom_percent": {"C 2p": 69, "N 2p": 12, "S 3p": 7, "H 1s": 4, "O 2p": 3, "the rest": 7}, "shares_of_the_highest_filled_state_percent": {"C 2p": 42, "S 3p": 27, "N 2p": 17, "O 2p": 6, "H 1s": 6, "the rest": 1}, "shares_of_the_lowest_empty_state_percent": {"C 2p": 69, "N 2p": 11, "S 3p": 8, "H 1s": 3, "O 2p": 3, "the rest": 7}}, "ground_state": {"method": "r²SCAN+rVV10", "program": "our DFT code", "energy_above_hull_meV_per_atom": 275, "magnetic_order": "none"}, "notes_on_the_results": {"notes": ["What a shell has below the lowest energy that is counted, as in the 2s bands of N, O and F, is left out, so its count can be short. That limit may run through a band here, so the marks and centres of N 2p may depend on it.", "The remaining notes are on the crystal's structure and ground state.", "Its volume ends 7% smaller than in the measured structure from which it began. The calculation leaves out thermal and zero-point expansion."]}, "run_times": {"this_property": ["Our DFT code, r²SCAN+rVV10 single point with density of states (80 atoms, 36 k-points, 245-point k-mesh for the density of states): 3.1 min on 16 vCPUs (Intel Xeon)."]}}